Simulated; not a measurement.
{"formula": "Cu2TiSe3", "space_group": "C2/m", "property": "point defect", "of": {"defect": "interstitial H"}, "method": {"name": "r²SCAN supercell at one k-point, searched from several starting structures in PBEsol, corrected for its size, and set against HSE06's band edges", "program": "VASP 6.6.1, with our DFT code for the band edges and the permittivity, and pydefect 0.10.1 for the correction"}, "notes": ["H₂ is taken as no richer than at 1000 K and 1 bar, and all else is at 0 K.", "The remaining notes are on the crystal's structure and ground state.", "r²SCAN puts Cu's and Ag's filled d levels too high, so such a compound's gap is typically 0.6 to 1.1 eV too narrow, and can close."], "caution": "Some of these results are doubtful; see the notes after them.", "structure": {"cell": {"a": 18.724, "b": 3.758, "c": 6.691, "beta": 95.09}, "sites": [["Cu", "4i", 0.0418, 0, 0.1635], ["Cu", "4i", 0.2898, 0, 0.5626], ["Ti", "4i", 0.3532, 0, 0.9427], ["Se", "4i", 0.0901, 0, 0.8431], ["Se", "4i", 0.2448, 0, 0.2107], ["Se", "4i", 0.4172, 0, 0.6409]], "relaxed_in": "r²SCAN", "starting_structure": "a calculated one, made by putting other elements into a structure from the Materials Project or the Crystallography Open Database and relaxing it with the learned potential PET-OMat"}, "values": {"host_band_gap_eV": 0.84, "stable_charges": [1, 0, -1], "transition_levels": [{"charges": "+1/0", "above_valence_band_eV": 0.68, "below_conduction_band_eV": 0.16}, {"charges": "0/-1", "above_valence_band_eV": 0.75, "below_conduction_band_eV": 0.09}], "formation_energy_with_fermi_level_at_valence_band_top_eV": {"+1": 1.16, "0": 1.84, "-1": 2.59}, "formation_energy_with_fermi_level_in_mid_gap_eV": 1.58, "growth_for_these_energies": {"favours_the_defect": "most", "chemical_potentials_from_elements_at_0_K_eV": {"H": -0.71}, "in_equilibrium_with": ["H₂ gas at 1000 K and 1 bar"]}, "unpaired_electrons": {"+1": 0, "0": 1, "-1": 0}, "capture_of_a_carrier": {"charge_before": 0, "captures": "hole", "zero_phonon_line_eV": 0.68, "relaxation_energy_eV": 0.07, "mean_phonon_energy_meV": null, "huang_rhys_factor": null, "classical_barrier_to_nonradiative_capture_eV": null, "emission_peak_if_radiative_eV": 0.62, "emission_width_at_300_K_eV": 0.14}}, "ground_state": {"method": "r²SCAN", "program": "our DFT code", "energy_above_hull_meV_per_atom": 0, "magnetic_order": "none"}, "notes_on_the_results": {"notes": ["Charges from +1 to −1 were calculated, in a supercell of 48 atoms whose images lie 10.1 Å apart. There, at one mean-value k-point, away from Γ, VASP relaxed twelve defect structures with PBEsol, and then, with r²SCAN, the best at each charge that the defect held. A relaxation stops, often at its first step in the second functional, once it is predicted to gain under 4 meV more in the first or 8 meV in the second, and that gain is counted. One that runs out of steps may have up to 50 meV left. The size correction (after Kumagai and Oba) uses a static permittivity of 12 to 31 by axis, from our DFT code's perturbation theory with r²SCAN. That functional gives this crystal a direct gap of only 0.47 eV, so the permittivity is a rough one, from a coarse k-mesh that avoids the points of high symmetry.", "Aligned by the mean electrostatic potential, HSE06's valence-band top lies 0.35 eV below r²SCAN's, and its conduction-band bottom 0.16 eV above r²SCAN's, whose gap is 0.33 eV with the supercell's settings. Unless it is said below, a deep level stays put while those edges move, so its depth changes by that edge's shift.", "At a charge of +1, it has 1 Se at 1.51 Å. At a charge of 0, with one unpaired electron and 71% of the atoms' spin on four Ti, it has 1 Se at 1.51 Å. At a charge of −1, it has 2 Ti at 1.80 Å and 1 Cu at 1.82 Å.", "At a charge of 0 the defect can capture a hole from the valence-band top, which frees 0.68 eV. The atoms then move, by 0.7 amu^½ Å in mass-weighted distance, and give 0.07 eV to phonons, so the emission peaks at 0.62 eV. Of that relaxation, 0.03 eV is the correction for the cell's size, mostly for the ions' polarisation beyond it. The motion and its forces are only those within the cell. They relax too little within the cell for the phonons' energy to be told from noise, but by a classical estimate the band is 0.14 eV wide at half its height at 300 K. As it came, that energy is 56 meV, for a Huang–Rhys factor of 1.2, which is only for information. The two states' parabolas cross 1.4 eV up, which is the classical barrier to capture without light. Any error in HSE06's gap passes into these energies. With so little relaxation the barrier can't be told from noise either. In our tests in GaN, this method's emission peaks were 0.15 to 0.9 eV too low.", "The level (0/−1) lies inside r²SCAN's own conduction band, and would leave the gap if it moved with that edge to HSE06's. The level (0/−1) lies so near the conduction-band bottom that the charge −1 may not be stable. The charge 0 is stable by only 0.03 eV, which is within this method's error, so it may not be stable at all. Only its likeliest places were calculated, so a lower one may have been missed. Only the nearest neighbours are listed, so longer bonds may be left out."], "on_the_method": {"known_error": "This sort of defect wasn't checked systematically, but donors' levels deeper than 0.1 eV were 0.4 eV from measured ones on average, and anion vacancies' 0.6 eV; formation energies were 0.5 eV off for Schottky and Frenkel pairs, nearly all in halides, and a like calculation of neutral oxygen vacancies was 0.8 eV off."}}, "run_times": {"this_property": ["Our DFT code, r²SCAN single point (12 atoms, 36 k-points): 9 s on 4 vCPUs (Intel Xeon).", "Our DFT code, HSE06 single point with band energies (12 atoms, 80 k-points, bands at 4 k-points): 4.3 min on 16 vCPUs (AMD EPYC).", "Our DFT code, HSE06 single point (12 atoms, 80 k-points): 3.1 min on 16 vCPUs (AMD EPYC).", "Our DFT code, r²SCAN single point with band energies (12 atoms, 135 k-points, bands at 4 k-points): 23 s on 4 vCPUs (Intel Xeon).", "Our DFT code, r²SCAN DFPT permittivity and Born charges with their ground state (12 atoms, 36 k-points): 3.6 min on 16 vCPUs (AMD EPYC).", "Our DFT code, r²SCAN DFPT Γ-point phonons with their ground state (12 atoms, 36 k-points): 16 min on 16 vCPUs (AMD EPYC).", "pydefect, finite-size charge corrections, 14 runs: 2 to 3 s each on 4 vCPUs (AMD EPYC), summing to 37 s.", "Its runs, timed or not, include those on the perfect crystal, and any on an element, but not those behind its hull of competing phases."]}}